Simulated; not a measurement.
{"formula": "KV4O8", "space_group": "C2/m", "property": "band gap and magnetic moments under pressure", "method": {"name": "r²SCAN+U (U = 1 eV on V), from cells of slightly less and more volume with the shape and atoms relaxed, at 0 K", "program": "dft", "known_error": "In our tests of r²SCAN on nine mostly stiff crystals without moments, the gap's dE/d ln V was on average 1.0 eV from the measured one and its dE/dP 7 meV per GPa, though a soft crystal's error per GPa can be many times that, and those tests say nothing of a magnet's slopes."}, "notes": ["The remaining notes are on the crystal's structure and ground state.", "In our tests on oxides, the gap in r²SCAN with a U missed measured ones by 0.5 eV on average, and was about as often too wide as too narrow.", "r²SCAN+U can choose the wrong magnetic order, or give one to a crystal that really has none.", "With a U, an order of the d orbitals can distort a crystal far more than it really does."], "caution": "Some of these results are doubtful; see the notes after them.", "values": {"gap_slope_with_pressure_meV_per_GPa": -6.5, "gap_slope_with_log_volume_eV": 0.93, "least_direct_gap_slope_with_log_volume_eV": 1.42, "log_moment_slope_with_log_volume": 0.32, "hydrostatic_bulk_modulus_GPa": 144}, "structure": {"cell": {"a": 13.9, "b": 3.031, "c": 13.841, "beta": 91.01}, "sites": [["K", "2a", 0, 0, 0], ["K", "2d", 0, 0.5, 0.5], ["V", "4i", 0.0867, 0, 0.2485], ["V", "4i", 0.2545, 0, 0.908], ["V", "4i", 0.2559, 0, 0.5919], ["V", "4i", 0.4055, 0, 0.2539], ["O", "4i", 0.0297, 0, 0.6777], ["O", "4i", 0.1571, 0, 0.814], ["O", "4i", 0.1773, 0, 0.1423], ["O", "4i", 0.1784, 0, 0.4774], ["O", "4i", 0.3134, 0, 0.3526], ["O", "4i", 0.3194, 0, 0.0251], ["O", "4i", 0.3509, 0, 0.6851], ["O", "4i", 0.4875, 0, 0.8211]], "relaxed_in": "r²SCAN+U (U = 1 eV on V)", "starting_structure": "a calculated one from the Materials Project"}, "ground_state": {"method": "r²SCAN+U", "program": "dft", "energy_above_hull_meV_per_atom": 2, "band_gap_eV": 0.31, "magnetic_order": "ferromagnetic"}, "notes_on_the_results": {"notes": ["With 1% less and more volume (steps of 0.01 in ln V), and the shape and atoms relaxed, in the same magnetic order, the pressure changes by +1.45 and −1.42 GPa, which is a bulk modulus of 144 GPa. Each 1% of volume changes a by 0.46%, b by 0.24% and c by 0.29%, and the angles too.", "The r²SCAN+U gap changes by −8 meV when squeezed and by +10 meV when stretched, so dE/d ln V is 0.93 eV and dE/dP is −6.5 meV per GPa.", "The least direct gap changes by −14 meV when squeezed and by +14 meV when stretched, so its dE/d ln V is 1.42 eV and its dE/dP is −9.9 meV per GPa.", "The integral of the spin density's size, which is 0.44 μB per atom, changes by −0.31% when squeezed and by +0.32% when stretched, so d ln m/d ln V is 0.32. The net moment doesn't change.", "A slope of under 1 eV in the volume is within the method's error, so even its sign is unsure.", "The remaining notes are on the crystal's structure and ground state.", "The crystal's relaxation began in space group I4/m with 13 atoms in the primitive cell, and didn't keep that symmetry."]}, "run_times": {"this_property": ["r²SCAN+U relaxation in a fixed cell, 9 runs (52 atoms, 80 k-points, spin-polarised): from 96 s (1 step) to 6.8 min (10 steps) on 16 vCPUs (AMD EPYC), summing to 39 min.", "r²SCAN+U single point, 2 runs (26 atoms, 144 k-points, spin-polarised): 24 to 28 s each on 16 vCPUs (AMD EPYC).", "r²SCAN+U single point with band energies, 3 runs (26 atoms, 144 k-points, bands at 40 k-points, spin-polarised): 32 to 35 s each on 16 vCPUs (AMD EPYC), summing to 1.7 min.", "Together these used 11 vCPU-hours."]}}